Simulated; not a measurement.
{"formula": "NpS2I2", "space_group": "C2/m", "property": "refractive index and optical absorption", "method": {"name": "r²SCAN+rVV10 by independent particles, moved to HSE06's gap, without excitons, local fields, phonons or spin–orbit coupling", "program": "dft", "known_error": "We have no test on magnets, and in our tests on 54 other crystals with direct gaps over 1.2 eV, it missed the refractive index measured below the gap by 3% on average."}, "notes": ["Spin–orbit coupling, which is left out, splits a partly filled f shell, and may change the gap and this spectrum markedly.", "The onsets share the error of HSE06's gap. We have no test on such magnets, and in our tests on four magnetic dioxides of actinides HSE06 missed the measured gap by 0.3 eV on average.", "The remaining notes are on the crystal's structure and ground state.", "A partly filled 5f shell has several states in r²SCAN, and a calculation can end in one that is up to 0.1 eV per atom above the lowest, with another gap and another ranking of the magnetic orders.", "The ground state's moments on neptunium are the spins alone, without the orbital moments that spin–orbit coupling brings. The real moments on neptunium, and their order, may be quite different, or they may vanish.", "r²SCAN puts the filled 5f levels of neptunium too high and the empty ones too low, so the real gap may be much wider than r²SCAN's, as it was by 1.5 to 2 eV in our tests of three dioxides.", "With spin–orbit coupling a gap in r²SCAN+rVV10 is usually too narrow, so it needn't be nearer the real one than the gap without.", "r²SCAN+rVV10 can choose the wrong magnetic order, or give one to a crystal that really has none."], "caution": "Some of these results are doubtful; see the notes after them.", "structure": {"cell": {"a": 7.586, "b": 12.998, "c": 7.496, "beta": 111.23}, "sites": [["Np", "4g", 0, 0.1422, 0], ["S", "4i", 0.1098, 0, 0.2914], ["S", "4i", 0.2853, 0, 0.1381], ["I", "8j", 0.2488, 0.1854, 0.7502]], "relaxed_in": "r²SCAN+rVV10", "starting_structure": "a calculated one from the Alexandria database"}, "values": {"refractive_index_at_long_wavelengths": 2.31, "electronic_permittivity": 5.34, "refractive_index_at_589_nm": 2.73, "refractive_index_at_589_nm_by_polarisation": {"at 38° from c": 2.52, "at 17° from a": 2.69, "at 13° from b": 2.96}, "birefringence_at_long_wavelengths": 0.181, "birefringence_at_589_nm": 0.444, "abbe_number": null, "onset_of_direct_absorption_at_1_per_μm_eV": 2.11, "onset_above_band_gap_eV": 0.08, "onset_of_direct_absorption_at_10_per_μm_eV": 2.38, "direct_absorption_at_589_nm_per_μm": 0.78, "efficiency_of_an_ideal_solar_cell_0.5_μm_thick_by_direct_absorption_percent": 20.0}, "ground_state": {"method": "r²SCAN+rVV10", "program": "dft", "energy_above_hull_meV_per_atom": 11, "magnetic_order": "antiferromagnetic"}, "notes_on_the_results": {"notes": ["Every transition is moved up by 1.09 eV, which makes the least direct gap 2.04 eV, as in HSE06. That is also its band gap, to within 0.02 eV.", "The transition across r²SCAN+rVV10's least direct gap is forbidden or nearly so: its Kane energy 2|p|²/m is under 0.01 eV. No transition at that point up to 3.0 eV higher has a mean Kane energy of 1 eV.", "The polarisations' onsets lie close together: their spread, from where one reaches 1 per μm to where all do, is 0.07 eV.", "Up to 9 eV, the mean ε₂, smoothed by 0.1 eV, has peaks of 2.5 at 2.6 eV, 3.5 at 4.4 eV and 6.7 at 7.4 eV.", "Light of 589 nm lies above the direct gap, so the index there is the real part of a complex one, which we haven't tested and which can change fast with the wavelength. The mean index rises by 0.0193 from 656 to 486 nm, for an Abbe number of 90.3, which doesn't count, since the crystal absorbs at or near those wavelengths.", "Sunlight (AM1.5G) offers 13.9 mA/cm² above the band gap of 2.03 eV, of which a film 500 nm thick on a mirror, with no reflection at its front, absorbs 12.5. With only the radiative loss of a perfect absorber with that gap, a film's efficiency would be 20.0%. That is as uncertain as the absorption near the edge.", "The shift exceeds the gap that it corrects, so the strength of the absorption near the edge is uncertain. Where that absorption is strong, the index is uncertain too, even at long wavelengths. In a magnet one shift for all transitions is crude, and those within an ion's own shell, which colour many such crystals, are missing. Its magnetic order, with its orbitals, has less symmetry than the given structure, and so adds to any difference between polarisations. Domains, or warmth, would average that part out. Local fields would lower the index and the absorption most for light polarised perpendicular to its layers. In our tests on four layered semiconductors, that index less the one within the layers was 0.2 to 0.6 too high, so a large birefringence may be half the real one, and a small one many times too small or of the wrong sign. With Np, spin–orbit coupling could lower the edge by anything from almost nothing to about 1.2 eV, and no value from this spectrum is corrected for that. If p, d or f levels of Np and I form a band edge, spin–orbit coupling mixes them, which can brighten a weak or forbidden transition, though not one that parity forbids. r²SCAN+rVV10 misplaces the f levels of Np, so the transitions from or to them are unreliable.", "The remaining notes are on the crystal's structure and ground state.", "In its magnetic order, a distortion shifts atoms by up to 0.02 Å, which is averaged out in the structure that is given."]}, "run_times": {"this_property": ["HSE06 single point with band energies, 2 runs (20 atoms, 12 k-points, bands at 7 k-points, spin-polarised): 13 to 14 min each on 32 vCPUs.", "PBEsol+U single point, 2 runs (20 atoms, 4 k-points, spin-polarised): 45 s to 2.0 min each on 4 vCPUs (AMD EPYC).", "PBEsol+U search for the lowest filling of the orbitals (20 atoms, 4 k-points, spin-polarised, light settings): 1.8 min on 4 vCPUs (AMD EPYC).", "r²SCAN+rVV10 single point with independent-particle optics, 2 runs (20 atoms, 72 k-points, spin-polarised): 6.4 min (1 k-point for the optics, 82 empty bands) and 97 min (166 empty bands, k·p interpolation between the k-points) on 16 vCPUs.", "Together these used 42 vCPU-hours."]}}